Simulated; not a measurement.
{"formula": "RhPt", "space_group": "C2/m", "property": "relaxed structure and formation energy", "method": {"name": "r²SCAN", "program": "dft", "known_error": "On alloys and other crystals with few anions or none in our tests, it missed measured formation enthalpies by 0.05 eV per atom and volumes by 1.5% on average. Its competing phases and elements may have used any of our builds. Put on one zero, their energies agreed within 0.13 meV per atom in nine of ten, but about one magnetic run in fifty ended in another state."}, "notes": ["A learned potential took the relaxation's first steps, and DFT finished it. No distortion of lower symmetry was looked for, except any that an order of spins or orbitals brings, so the crystal may be unstable against one.", "The values with spin–orbit coupling rest on a further run, with no atom moved. All the others leave it out.", "The hull is built from a list of measured and predicted phases of these elements, in the same method. Most of those were relaxed by a learned potential and then loosely by DFT, which in a few left the potential's cell as it was.", "In our tests the cohesive energies of 22 transition metals missed by 0.4 eV per atom on average, and a compound carries its elements' errors in proportion.", "The states at the Fermi level are averaged over about 0.1 eV.", "The formation energy is relative to fcc Rh and fcc Pt."], "values": {"formation_energy_eV_per_atom": -0.021, "energy_above_hull_meV_per_atom": 8, "cohesive_energy_eV_per_atom": 5.58, "band_gap_eV": 0.0, "states_at_fermi_level_per_eV_per_atom": 1.64, "unenhanced_sommerfeld_coefficient_mJ_per_K2_per_mol_of_atoms": 3.86, "density_g_per_cm3": 17.06, "volume_Å3_per_atom": 14.5, "magnetic_order": "none", "list_of_orders": [{"order": "parallel spins (0.3 μB on Rh)", "energy_meV_per_magnetic_atom": -1.6}, {"order": "no moments", "energy_meV_per_magnetic_atom": 0}], "formation_energy_with_spin_orbit_eV_per_atom": -0.027, "band_gap_with_spin_orbit_eV": 0.0, "states_at_fermi_level_with_spin_orbit_per_eV_per_atom": 1.57, "dimensions_of_bonding": 3, "is_polar": false, "nearest_neighbours_Å": {"Rh–Rh": 2.69, "Rh–Pt": 2.71}, "neighbours": {"Rh": "5 Rh (2 at 2.69, 2 at 2.74 and 1 at 2.76 Å) and 7 Pt at 2.71 to 2.76 Å [cuboctahedron]", "Pt": "7 Rh at 2.71 to 2.76 Å and 5 Pt (1 at 2.72, 2 at 2.74 and 2 at 2.78 Å) [cuboctahedron]"}, "lowest_mixture_of_other_formulas": [{"formula": "RhPt2", "space_group": "Immm", "share_of_atoms": 0.577, "formation_energy_eV_per_atom": -0.028, "structure_is_from": "Alexandria"}, {"formula": "Rh8Pt3", "space_group": "C2/m", "share_of_atoms": 0.423, "formation_energy_eV_per_atom": -0.024, "structure_is_by_analogy": true}], "energy_above_that_mixture_meV_per_atom": 5}, "structure": {"cell": {"a": 9.078, "b": 2.736, "c": 4.744, "beta": 100.07}, "sites": [["Rh", "4i", 0.1278, 0, 0.3791], ["Pt", "4i", 0.3772, 0, 0.1288]], "relaxed_in": "r²SCAN", "before_relaxation": {"source": "a calculated one from the Alexandria database", "space_group": "C2/m", "cell": {"a": 9.149, "b": 2.764, "c": 4.792, "beta": 100}, "sites": [["Rh", "4i", 0.1272, 0, 0.3786], ["Pt", "4i", 0.3768, 0, 0.1282]]}}, "notes_on_the_results": {"notes": ["The crystal lies 8 meV per atom above another structure of this formula, one from Alexandria in space group I4_1/amd. That structure has a formation energy of −0.029 eV per atom and 14.5 Å³ per atom, and is listed with 4 atoms in its primitive cell. On its own mesh of k-points, that structure's gap is zero in r²SCAN.", "This is the lowest state found from ten collinear starts. The list's distances and energies, per Rh, are from rougher runs with fewer k-points, on the structure relaxed from parallel spins. With the two compared states relaxed and with the full k-points, the lowest of them loses its moments."]}, "run_times": {"relaxation_and_ground_state": ["The learned potential PET-MAD, first guess at the structure, which DFT may not use (4 atoms): 9 s on 4 vCPUs (AMD EPYC).", "r²SCAN single point, 13 runs: from 11 s (4 atoms, 640 k-points, light settings) to 40 s (8 atoms, 320 k-points, spin-polarised, light settings) on 4 vCPUs (Intel Xeon), summing to 4.9 min.", "r²SCAN single point (8 atoms, 320 k-points, spin-polarised, light settings): 16 s on 16 vCPUs (Intel Xeon).", "r²SCAN relaxation (4 atoms, 640 k-points, 5 steps): 20 s on 4 vCPUs (Intel Xeon).", "r²SCAN relaxation, 3 runs (4 atoms, 3,456 k-points, 5 steps): from 30 s to 92 s (spin-polarised) on 16 vCPUs (Intel Xeon), summing to 3.0 min.", "r²SCAN single point, 2 runs (spin-polarised, light settings): 52 s (8 atoms, 294 k-points) and 2.7 min (4 atoms, 648 k-points) on 4 vCPUs (Intel Xeon).", "r²SCAN single point (8 atoms, 324 k-points, spin-polarised, light settings): 14 s on 16 vCPUs (Intel Xeon).", "r²SCAN single point with band energies (4 atoms, 784 k-points, bands at 914 k-points): 9 s on 16 vCPUs (Intel Xeon).", "r²SCAN single point with density of states (4 atoms, 2,940 k-points): 11 s on 16 vCPUs (Intel Xeon).", "r²SCAN+SOC single point with density of states (4 atoms, 2,940 k-points): 56 s on 16 vCPUs (Intel Xeon).", "Together these used 1.9 vCPU-hours."]}}